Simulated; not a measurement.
{"formula": "Ba3V2O8", "space_group": "R-3m", "property": "the electronic and static permittivities, Born charges and optical vibrations at Γ", "method": {"name": "the dielectric response, starting from the crystal as relaxed in r²SCANh", "program": "our DFT code", "run_in": "r²SCANh", "as_run": ["Our DFT code calculated the response to a field and the vibrations at Γ by perturbation theory in r²SCANh, for the relaxed crystal. The force constants come from a coarser k-mesh than usual, and are corrected by the change that r²SCAN shows between the two."], "by_quantity": ["birefringence: r²SCANh, of the electrons alone, at long wavelengths; in size", "refractive index: r²SCANh, of the electrons alone, at long wavelengths"], "in_general": "Perturbation theory gives the electronic permittivity and, except in most magnets, the Born charges. Where it can't take the ground state's functional, another stands in. Harmonic vibrations give the ions' part. Against measurements, r²SCAN's electronic permittivity was typically 5% off (HSE06's 2%), at worst 31% high or 66% low, and the top frequency 3%. Across 120 crystals, r²SCAN's static permittivity was typically 4% off below 20, and 21% above. Our DFT code gives the electrons' response and force constants. A repeat uses VASP. Our own scripts take slopes where runs give only forces or Berry phases, impose symmetry and sum rules, find the modes, and apply Gonze and Lee's formulas."}, "notes": ["Our DFT code calculated the response to a field and the vibrations at Γ by perturbation theory in r²SCANh, for the relaxed crystal. The force constants come from a coarser k-mesh than usual, and are corrected by the change that r²SCAN shows between the two."], "values": {"electronic_permittivity": 3.55, "static_permittivity": 18.6, "refractive_index": 1.883, "birefringence": 0.014, "lowest_optical_vibration_at_Γ_in_cm⁻¹": 43, "highest_vibration_at_Γ_without_the_longitudinal_shift_in_cm⁻¹": 890, "highest_vibration_at_Γ_with_the_longitudinal_shift_in_cm⁻¹": 953}, "structure": {"cell": {"a": 5.78, "c": 21.299}, "sites": [["Ba", "3a", 0, 0, 0], ["Ba", "6c", 0, 0, 0.2051], ["V", "6c", 0, 0, 0.4071], ["O", "6c", 0, 0, 0.3278], ["O", "18h", 0.1606, 0.8394, 0.5658]], "relaxed_in": "r²SCANh", "starting_structure": "a measured one from the Crystallography Open Database"}, "notes_on_the_results": {"notes": ["Electronic permittivity ε∞, with the ions held: 3.53 in the plane of a and b and 3.58 along c, with a mean of 3.55. Well below the gap and above the vibrations, the mean gives a refractive index of 1.883, and the birefringence is 0.014, with the higher index for a field along c.", "Born charges in e, as means over directions: Ba1 +2.73, Ba2 +3.01 (principal values +2.80, +2.80 and +3.43), V +3.49, O1 −1.84 (principal values −3.54, −0.99 and −0.99), O2 −2.01 (principal values −3.37, −1.34 and −1.32).", "Static permittivity, with the ions free and the cell held: 22.8 in the plane of a and b and 10.1 along c, with a mean of 18.6. Of the 15.0 that the ions add to the mean, 5.96 comes from the vibration at 43 cm⁻¹ (kinetic energy 67% Ba and 31% O), 5.25 from that at 104 cm⁻¹ (51% Ba, 36% O and 13% V) and 1.74 from that at 163 cm⁻¹ (36% Ba, 34% O and 30% V). The polar vibrations' mean frequency, weighted by what each adds and taken over inverse squares, is 62 cm⁻¹.", "Optical vibrations at Γ, without the longitudinal shift, run from 43 to 890 cm⁻¹, and number 36. The lowest one's kinetic energy is 67% Ba and 31% O, and the highest one's 95% O. With the field that a long polar wave brings, the highest frequency in any direction is 953 cm⁻¹, and that vibration's kinetic energy is 72% O and 27% V."]}, "run_times": {"this_calculation": ["Our DFT code, r²SCANh DFPT Γ-point phonons with their ground state (13 atoms, 25 k-points): 11 min on 16 vCPUs (Intel Xeon).", "Our DFT code, r²SCAN DFPT Γ-point phonons with their ground state, 2 runs (13 atoms): 8 s (25 k-points) and 11 s (4×4×4 k-mesh) on 16 vCPUs (AMD EPYC).", "Our DFT code, r²SCANh single point (13 atoms, 16 k-points): 13 s on 16 vCPUs (Intel Xeon).", "Our DFT code, r²SCANh DFPT permittivity and Born charges with their ground state (13 atoms, 16 k-points): 60 s on 16 vCPUs (AMD EPYC).", "Together these used 3.4 vCPU-hours."]}}